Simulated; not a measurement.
{"formula": "Np(SO4)2", "space_group": "C2/m", "property": "relaxed structure and formation energy", "method": {"name": "r²SCAN", "program": "dft", "known_error": "On compounds of Pa to Cm in our tests, with or without rVV10, it missed over 50 measured formation enthalpies by 0.07 to 0.08 eV per atom and 147 volumes by 2.2% on average."}, "notes": ["The values with spin–orbit coupling rest on a further run, with no atom moved and the spins started along c. All the others leave it out. With Pa to Cm we haven't tested the coupling's effect on the formation energy against measurement, and it can differ much between functionals and between programs.", "The hull is built from a list of measured and predicted phases of these elements, in the same method. Most of those were relaxed by a learned potential and then loosely by DFT, which in a few left the potential's cell as it was.", "In our tests the cohesive energies of Th to Cm missed by up to 1 eV per atom.", "A label such as O1 counts that element's sites, in the structure's order.", "Our list of phases has no other structure of this formula, so none was compared.", "A partly filled 5f shell has several states in r²SCAN, and a calculation can end in one that is up to 0.1 eV per atom above the lowest, with another gap and another ranking of the magnetic orders.", "The moments on neptunium are the spins alone, without the orbital moment, which opposes the spin and is usually as large or larger. The real moments on neptunium, and their order, may be quite different, or they may vanish.", "Neptunium has no stable isotope, so this crystal is radioactive.", "r²SCAN can choose the wrong magnetic order, or give one to a crystal that really has none."], "caution": "Some of these results are doubtful; see the notes after them.", "structure": {"cell": {"a": 9.561, "b": 5.167, "c": 5.602, "beta": 109.95}, "sites": [["Np", "2a", 0, 0, 0], ["S", "4i", 0.2023, 0, 0.6918], ["O", "4i", 0.1611, 0, 0.4117], ["O", "4i", 0.3643, 0, 0.8066], ["O", "8j", 0.1325, 0.2244, 0.7755]], "relaxed_in": "r²SCAN", "before_relaxation": {"source": "a calculated one from the Open Quantum Materials Database", "space_group": "C2/m", "cell": {"a": 9.479, "b": 5.098, "c": 5.6, "beta": 109.75}, "sites": [["Np", "2a", 0, 0, 0], ["S", "4i", 0.204, 0, 0.69], ["O", "4i", 0.1642, 0, 0.4104], ["O", "4i", 0.3684, 0, 0.8067], ["O", "8j", 0.1333, 0.2291, 0.773]]}}, "values": {"formation_energy_eV_per_atom": -1.954, "energy_above_hull_meV_per_atom": 0, "cohesive_energy_eV_per_atom": 4.95, "band_gap_eV": 1.23, "gap_is_direct": true, "least_direct_gap_eV": 1.23, "density_g_per_cm3": 5.48, "volume_Å3_per_atom": 11.83, "magnetic_order": "ferromagnetic", "kind_of_order_is_decided_in_this_method": false, "net_moment_μB_per_formula_unit": 3.0, "formation_energy_with_spin_orbit_eV_per_atom": -1.95, "band_gap_with_spin_orbit_eV": 1.22, "dimensions_of_bonding": 3, "is_polar": false, "nearest_neighbours_Å": {"S–O": 1.46, "Np–O": 2.3}, "neighbours": {"Np": "10 O (2 at 2.30, 4 at 2.37 and 4 at 2.93 Å)", "S": "4 O (1 at 1.46, 1 at 1.48 and 2 at 1.49 Å)", "O1": "1 S at 1.48 Å and 1 Np at 2.30 Å", "O2": "1 S at 1.46 Å and 2 Np at 2.93 Å", "O3": "1 S at 1.49 Å and 1 Np at 2.37 Å"}, "shortest_distances_of_other_pairs_Å": {"Np–S": 3.0}, "lowest_mixture_of_other_formulas": [{"formula": "NpS2O9", "space_group": "P-1", "share_of_atoms": 0.545, "formation_energy_eV_per_atom": -1.88, "structure_is_by_analogy": true}, {"formula": "NpO(SO4)", "space_group": "C2/c", "share_of_atoms": 0.318, "formation_energy_eV_per_atom": -2.373, "structure_is_by_analogy": true}, {"formula": "SO2", "space_group": "Aea2", "share_of_atoms": 0.136, "formation_energy_eV_per_atom": -1.039, "structure_is_from": "the Materials Project"}], "energy_above_that_mixture_meV_per_atom": -32}, "notes_on_the_results": {"notes": ["DFT reaches this structure both by itself and after a learned potential has taken the relaxation's first steps. No distortion of lower symmetry was looked for, except any that an order of spins or orbitals brings, so the crystal may be unstable against one.", "The lowest orders that were compared lie within 1 meV per magnetic atom of each other, so in this method the crystal would order only below about 10 K, if at all, unless other pairs of spins couple more strongly.", "Through its 10 O, Np shares edges with 2 Np and 2 S, and corners with 6 S. Through its 4 O, S shares an edge with 1 Np, and corners with 3 Np.", "The formation energy is relative to α-Np, orthorhombic S₈ and O₂ molecules.", "The magnetic order is undecided, since the lowest states are too close to rank with confidence.", "The band gap is direct, at the zone-boundary point k = (0.5, 0.5, 0). Both edges of the gap belong to the majority spin. r²SCAN puts the filled 5f levels of neptunium too high and the empty ones too low, so the real gap may be much wider than r²SCAN's, as it was by 1.5 to 2 eV in our tests of three dioxides. Here k is in the reciprocal axes of the conventional cell."]}, "run_times": {"relaxation_and_ground_state": ["The learned potential PET-OMat, first guess at the structure, which DFT may not use (11 atoms): 10 s on 4 vCPUs (Intel Xeon).", "r²SCAN single point, 11 runs: from 15 s (11 atoms, 48 k-points, light settings) to 2.1 min (11 atoms, 60 k-points, spin-polarised) on 4 vCPUs (Intel Xeon), summing to 8.0 min.", "r²SCAN single point, 3 runs (spin-polarised): from 21 s (11 atoms, 336 k-points) to 24 s (11 atoms, 294 k-points) on 16 vCPUs, summing to 68 s.", "r²SCAN relaxation, 3 runs (11 atoms, spin-polarised): from 19 s (75 k-points, 2 steps) to 1.8 min (60 k-points, 22 steps) on 16 vCPUs (Intel Xeon), summing to 2.4 min.", "r²SCAN single point with band energies, 2 runs (11 atoms, 336 k-points, spin-polarised): 12 s (bands at 57 k-points) and 27 s (bands at 150 k-points) on 16 vCPUs.", "r²SCAN single point with band energies (11 atoms, 48 k-points, bands at 15 k-points, spin-polarised): 26 s on 4 vCPUs (Intel Xeon).", "r²SCAN+SOC single point with band energies (11 atoms, 48 k-points, bands at 15 k-points): 15 s on 16 vCPUs (AMD EPYC).", "Together these used 1.8 vCPU-hours."]}}